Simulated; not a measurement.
{"formula": "Ni7ZnAs2", "space_group": "I4/mmm", "property": "barrier to an atom's migration", "of": {"atom": "Ni", "mechanism": "interstitial", "path": "the easiest"}, "method": {"name": "r²SCAN in a supercell, on paths from nudged elastic bands in the learned potential PET-MAD", "program": "The DFT code, with UPET 0.3.1 and ASE 3.30 for the paths", "known_error": ""}, "notes": ["The barrier is the least energy, above the lowest form of one isolated interstitial, at which the hops that were found join into an endless path. The energy to make the interstitial, its binding to other defects, and zero-point motion are left out.", "The supercell has 90 atoms and repeats every 11.0 Å, with the crystal's lattice held. The interstitial is neutral, since the crystal is a metal.", "The potential's own figures, the hops' lengths and the size corrections come from structures that the learned potential PET-MAD relaxed and DFT didn't. The potential was trained on r²SCAN.", "Each energy has its own size correction, for the strain between the defect and its periodic copies, which the potential finds in a cell of 180 atoms. The nearest copies lie hardly farther off in the larger cell, so it shows only part of the strain.", "An element's sites are numbered in the order in which the structure lists them.", "The search follows a limited number of forms and hops, and can miss a lower path.", "Fixed settings of the search for hops, unless a run says otherwise: BFGS relaxes the defect's forms to 0.015 eV/Å or for 150 steps, whichever comes first. Each hop is first relaxed halfway along, in up to 5 of the roomiest ways past the atoms in between. Only hops that may bear on a barrier, and a few more, get a band, by one of those ways. Another way gets one only if its middle lies below that band's top, so a lower way can be missed. A band starts with 5 to 9 images between its ends, and has springs of 1 eV/Å² and the improved tangent. FIRE moves it to 0.3 eV/Å or for 25 steps, and then, with its top image climbing and looser limits for the others, to 0.04 eV/Å or for 80 steps. A band that passes a resting place is split there. A top image that hasn't settled is then moved on its own, by BFGS. A hop is given up if its ends relax to other places, if over 0.12 eV/Å is left on its top image, or if an atom jumps over 2.2 Å between images. In a larger cell BFGS relaxes each form and saddle to 0.01 eV/Å or for 110 steps, with a saddle kept from moving along its unstable mode, or along its band if none is found. It counts as lost there if its fastest atom's distance to one of its 4 nearest neighbours changes by over 0.3 Å. Any band still running 120 minutes into the search is stopped, and so is any relaxation at 180 minutes.", "Fixed settings of the denser bands in PET-MAD: up to 12 hops that still have no saddle, and may decide the easiest path or the barrier that was asked for, get such bands from two starts, and keep the lower. Those have 7 to 35 images between their ends, whatever number the run has set, and springs of 5 eV/Å². FIRE moves them whole for up to 250 steps, and only then do their top images climb, by BFGS. They are given up 220 minutes into the search, and in this potential the search's other two limits on time are 180 minutes longer than usual.", "Fixed settings of DFT's correction of a hop: it takes up to 10 quasi-Newton steps, which start from the potential's force constants and move no atom over 0.2 Å. They end once the next is predicted to change the energy by under 0.02 eV, or 0.06 after the last that is allowed, and that change is added. A saddle whose first forces reach 0.15 eV/Å (rms) is also tested by a step off it, if any step is left."], "values": {"barrier_eV": 0.69, "path_crosses_the_crystal": "in the ab plane", "hops_calculated_in_DFT": [{"between": "form A and form B", "length_Å": 2.0, "direction": "in the ac plane", "saddle_above_the_lowest_form_eV": 0.69}, {"between": "form A and form B", "atoms_move_in_step": false, "atoms_move_by_Å": [2.33, 2.23, 2.0], "saddle_above_the_lowest_form_eV": 0.71}, {"between": "form A and form A", "atoms_move_in_step": false, "atoms_move_by_Å": [2.34, 2.33], "saddle_above_the_lowest_form_eV": 0.78}, {"between": "form B and form B", "atoms_move_in_step": false, "atoms_move_by_Å": [2.44, 2.23, 2.0, 2.0], "saddle_above_the_lowest_form_eV": 0.86}], "neighbours_of_the_atom_that_moves_farthest": {"at_the_limiting_saddle": "3 As at 2.25 to 2.31 Å and 4 Ni at 2.35 to 2.60 Å", "nearest_other_atom_there": "Ni at 2.81 Å", "nearest_As_there_had_they_not_moved": "2.17 to 2.32 Å", "nearest_As_when_it_is_on_its_lattice_site": "4 at 2.35 Å"}, "size_correction_in_the_barrier_eV": 0.0, "by_the_learned_potential_alone": {"barrier_eV": 0.75, "energies_along_the_limiting_hop_without_size_correction_eV": [0.19, 0.34, 0.6, 0.75, 0.68, 0.53, 0.45], "limiting_hop_bows_by_Å": 0.1}}, "structure": {"cell": {"a": 3.654, "c": 18.413}, "sites": [["Ni", "2a", 0, 0, 0], ["Ni", "4d", 0, 0.5, 0.25], ["Ni", "8g", 0, 0.5, 0.0925], ["Zn", "2b", 0, 0, 0.5], ["As", "4e", 0, 0, 0.1694]], "relaxed_in": "r²SCAN", "starting_structure": "a calculated one from the Alexandria database"}, "ground_state": {"method": "r²SCAN", "program": "dft", "energy_above_hull_meV_per_atom": 29, "magnetic_order": "none"}, "notes_on_the_results": {"notes": ["As the potential relaxes it, without DFT, the interstitial can rest in several forms. The lowest turned up only along one of the paths, and is spread out, with 4 Ni atoms off their sites in place of 3, whose sites span 5.17 Å. Form A, which is 0.19 eV higher, is at (0.00, 0.00, 0.33), with 8 Ni at 2.41 Å and 4 As at 2.56 Å. Form B, which is 0.45 eV higher, is a pair of Ni atoms 3.34 Å apart, in place of one on a site of Ni2.", "On the potential's interstitial and saddle, r²SCAN found forces of 0.07 eV/Å (rms). Relaxing them in r²SCAN moved atoms by up to 0.05 Å. That took 1 step for the interstitial and 1 step for the saddle.", "Of 40 candidate hops, the potential has a finished band for 22. The search dropped 7 of the 40 beforehand, for lying over about 5 eV halfway or for sliding to another resting place. With no correction for the cell's size, it has the limiting hop's top at 0.75 eV. The lowest hops that this calculation left to the potential are one from form B to form B, in which 4 atoms move, but not in step, by 2.24, 2.23, 2.01 and 2.00 Å, with its top at 0.87 eV; one from form B to form B, in which 2 atoms move, but not in step, by 2.00 and 2.00 Å, at 0.87 eV; one from form A to form A, in which 2 atoms move, but not in step, by 2.33 and 2.33 Å, at 1.07 eV. Those with no finished band include one from form B to form B, in which 2 atoms move, by 2.26 and 2.26 Å, whose roughly relaxed middle lies at 1.02 eV.", "Joining hops into one network in all three directions takes 3.63 eV, by a calculation that rests partly on structures which only the potential relaxed.", "In the supercell the potential has 0.75 eV for the saddle that limits its own easiest path, and on the same structures, with no atom moved, a second potential, PET-OMat, has 1.05 eV."]}, "run_times": {"this_property": ["The learned potential PET-MAD, relaxations and nudged elastic bands for an interstitial's hops, then single points of the smaller cell in PET-OMat (91 atoms, at least 22 paths, minima and saddles relaxed again with 181 atoms): 98 min on 16 vCPUs (AMD EPYC).", "The learned potential PET-MAD, finite-difference Hessian to precondition DFT's steps, 5 runs (91 atoms): 79 s to 2.2 min each on 4 vCPUs, summing to 9.3 min.", "r²SCAN single point, 10 runs (91 atoms, 75 k-points): 3.0 to 16 min each on 16 vCPUs, summing to 83 min.", "Together these used 49 vCPU-hours."]}}